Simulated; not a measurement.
{"formula": "CaAl2As2O7", "space_group": "R32", "property": "surface energy and band edges", "of": {"face": "(1 0 -1 1)", "termination": "half a plane of Ca, with O at 0.22 Å beneath it as cut"}, "method": {"name": "r²SCAN on a slab, with HSE06 for the band edges that are marked so", "program": "dft", "known_error": "In our tests on ten faces, ionisation energies were on average 0.4 eV off in HSE06 and 0.8 in r²SCAN, and up to 1.1 and 1.7 too low (MgO), and seven faces' affinities 0.3 and 0.4 eV off on average, and up to 0.9 and 1.2; the surface energy is untested."}, "notes": ["The cut parts groups that share a corner in the crystal, and leaves the bridging O on only one of them. Such a face may bond again in a way that wasn't found, and lie much lower.", "The band edges are the crystal's own, and leave out the face's states in the gap.", "The cut leaves half of one plane on each side, and a face that ends in a whole plane can have very different values.", "The cut breaks 7.5 Ca–O (2.44 Å) and 5.0 As–O (1.79 Å) bonds per nm², for the two new faces together.", "The slab is bare and stoichiometric. A learned potential (PET-OMat) chose its cut and starting positions, from which r²SCAN relaxed it, with its middle held. A reconstruction may have been missed.", "The remaining notes are on the crystal's structure and ground state.", "The gap in r²SCAN is typically 20 to 30% too narrow, by our tests."], "caution": "Some of these results are doubtful; see the notes after them.", "values": {"surface_energy_J_per_m2": 0.96, "ionisation_energy_eV": 5.83, "electron_affinity_eV": 1.14, "ionisation_energy_hse06_eV": 6.32, "electron_affinity_hse06_eV": 0.79, "gap_at_face_eV": 3.15, "filled_surface_states_above_valence_top_eV": 0.5, "empty_surface_states_below_conduction_bottom_eV": 1.04, "tensile_surface_stress_averaged_over_directions_N_per_m": 2.3, "outer_atoms_move_out_from_slab_middle_A": {"Ca": -0.42}}, "structure": {"cell": {"a": 5.112, "c": 22.973}, "sites": [["Ca", "3a", 0, 0, 0], ["Al", "6c", 0, 0, 0.4262], ["As", "6c", 0, 0, 0.2293], ["O", "3b", 0, 0, 0.5], ["O", "18f", 0.0134, 0.3859, 0.9352]], "relaxed_in": "r²SCAN", "starting_structure": "a calculated one from the Open Quantum Materials Database", "slab": {"atoms": 120, "thickness_A": 21.7, "surface_cell": {"a": 5.11, "b": 15.6, "gamma": 90.0}}}, "ground_state": {"method": "r²SCAN", "program": "dft", "energy_above_hull_meV_per_atom": 18, "magnetic_order": "none"}, "notes_on_the_results": {"notes": ["Relaxing forms new As–O bonds of 1.77 Å in place of severed ones.", "It moves As atoms by up to 1.5 Å, so the values are of a face that has rearranged, and may no longer end as it was cut.", "The face's states suggest that broken As–O bonds are left dangling, and a face that rebonds can have a far lower energy and other band edges.", "Another cut of this face, which the learned potential puts about as low or lower, wasn't calculated to the end or failed a check."]}, "run_times": {"this_property": ["The learned potential PET-OMat, first guess at the structure, which DFT may not use (12 atoms): 8 s on 4 vCPUs (Intel Xeon).", "The learned potential PET-OMat, screening and relaxations of candidate slabs, 4 runs (at most 128 atoms): from 2.7 min (1 face) to 14 min (13 faces) on 16 vCPUs (AMD EPYC), summing to 23 min.", "r²SCAN single point, 12 runs: from 14 s (72 atoms, 3 k-points, cell with vacuum) to 5.6 min (120 atoms, 42 k-points, cell with vacuum) on 16 vCPUs, summing to 13 min.", "r²SCAN single point, 4 runs: from 13 s (12 atoms, 84 k-points) to 49 s (36 atoms, 6 k-points, cell with vacuum) on 4 vCPUs, summing to 2.2 min.", "r²SCAN single point, 4 runs: from 10 s (12 atoms, 90 k-points) to 55 s (48 atoms, 12 k-points, cell with vacuum) on 4 vCPUs, summing to 1.9 min.", "r²SCAN relaxation in a fixed cell (48 atoms, 8 k-points, cell with vacuum, 6 steps): 23 s on 16 vCPUs (AMD EPYC).", "r²SCAN relaxation in a fixed cell, 5 runs (8 k-points, cell with vacuum): from 26 s (36 atoms, 6 steps) to 95 s (120 atoms, 7 steps) on 16 vCPUs, summing to 3.8 min.", "r²SCAN single point with band energies, 3 runs (cell with vacuum): from 48 s (60 atoms, 12 k-points, bands at 18 k-points) to 3.2 min (120 atoms, 8 k-points, bands at 18 k-points) on 16 vCPUs (AMD EPYC), summing to 4.9 min.", "r²SCAN single point with band energies, 2 runs (12 atoms, bands at 1 k-point): 3 s (49 k-points) and 4 s (32 k-points) on 4 vCPUs (AMD EPYC).", "HSE06 single point with band energies (12 atoms, 32 k-points, bands at 2 k-points): 16 s on 16 vCPUs (AMD EPYC).", "HSE06 single point, 3 runs (cell with vacuum): from 54 s (36 atoms, 6 k-points) to 76 s (72 atoms, 3 k-points) on 16 vCPUs (AMD EPYC), summing to 3.2 min.", "Together these used 13 vCPU-hours.", "These runs were for 5 cuts of its faces together."]}}